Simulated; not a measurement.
{"formula": "AgAu2Al2", "space_group": "P4/mbm", "property": "orbital make-up of the electronic states", "method": {"name": "r²SCAN, with Löwdin's projections of the states", "program": "our DFT code", "known_error": "In our tests on 61 crystals, our DFT code and VASP agreed within 0.05 eV on a centre and 1 point on a share nine times in ten, but another choice of orbitals often changes a share by 10 to 60% of itself, and typically moves a centre by 0.1 eV, or by 0.3 for an early metal's d and 0.7 for a metal's p."}, "notes": ["Our DFT code projects the states on free atoms' orbitals, made orthogonal by Löwdin's method, and our own script averages over energy, so counts and shares are approximate.", "A shell's centre is the mean energy of the middle 80% of its filled states, over all its element's atoms, and its marks are the means around their 10% and 90% points. Its count includes its share of the bonds, so a formally empty shell has one too.", "Energies are from the Fermi level, and states are counted down to −12 eV, or −17 for Al 3p. A shell may have gaps between its marks, so its centre is a mean and needn't be a level. Weight in a distant band can pull a mark far out, and the centre too.", "Densities of states are of both spins, and are converged to about 5%, except beside narrow peaks and in dips. Those at the Fermi level are averaged over about 0.1 eV, so beside a steep edge they take in its tail.", "These states are calculated without spin–orbit coupling, which would split Au 5d."], "caution": "Some of these results are doubtful; see the notes after them.", "values": {"filled_shells": {"Ag 4d": {"electrons_per_atom": 9.8, "centre_eV": -5.12, "lower_mark_eV": -6.6, "upper_mark_eV": -4.1}, "Au 5d": {"electrons_per_atom": 9.6, "centre_eV": -6.15, "lower_mark_eV": -7.6, "upper_mark_eV": -4.3}, "Al 3p": {"electrons_per_atom": 2.4, "centre_eV": -4.71, "lower_mark_eV": -8.8, "upper_mark_eV": -1.1}}, "states_at_the_fermi_level_per_eV_per_atom": 0.28, "mean_states_per_eV_per_atom_in_ranges_from_the_fermi_level": {"−1.5 to 0 eV": 0.22, "−0.3 to 0 eV": 0.25, "0 to 0.3 eV": 0.27, "0 to 1.5 eV": 0.32}, "shares_at_the_fermi_level_percent": {"Al 3p": 29, "Au 5d": 10, "Ag 4d": 4, "the rest": 58}, "states_at_the_fermi_level_per_eV_per_atom_of_its_element": {"Ag 4d": 0.049, "Au 5d": 0.07, "Al 3p": 0.2}}, "structure": {"cell": {"a": 7.438, "c": 3.065}, "sites": [["Ag", "2a", 0, 0, 0], ["Au", "4g", 0.1407, 0.6407, 0], ["Al", "4h", 0.3413, 0.8413, 0.5]], "relaxed_in": "r²SCAN", "starting_structure": "a calculated one from the Alexandria database"}, "ground_state": {"method": "r²SCAN", "program": "our DFT code", "energy_above_hull_meV_per_atom": 112, "magnetic_order": "none"}, "notes_on_the_results": {"notes": ["Within 1.5 eV of the Fermi level the density of states, per eV and atom and averaged over about 0.1 eV, is highest (0.45) at +1.25 eV. Within 1.5 eV of the Fermi level it is lowest (0.18) at −1.05 eV.", "The rest of the states lies in shells that aren't named, such as most elements' outer s, or in no orbital, as between the atoms. At the Fermi level it is so large that the named shells are a poor description. Most metals' empty p shells aren't projected on, so their neighbours' counts and shares take in part of that weight."]}, "run_times": {"this_property": ["Our DFT code, r²SCAN single point with density of states (10 atoms, 300 k-points, 1,701-point k-mesh for the density of states): 31 s on 16 vCPUs (Intel Xeon)."]}}